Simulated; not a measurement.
{"title": "N₂H₄(g) + H* → N₂H₃* + H₂(g), at a surface Al atom on AlN(10-10)", "sort": "exchange with a surface group", "process": "epitaxy on AlN from the vapour, or its doping, pretreatment or contamination", "equation": "N₂H₄(g) + H* → N₂H₃* + H₂(g)", "surface": "AlN(10-10): the unreconstructed m-plane. It is clean but for the reacting site. The site is two bonded surface atoms (Al and N), which each bear H. The step takes place at the first of those two atoms. In the equation, * marks a group on the surface.", "molecules": ["hydrazine"], "series": [{"series": "exchange with a surface group, as the reaction changes (crystal: AlN; face: (10-10); cover of the other sites: none; other atom's group: H; at a surface Al atom)", "what_changes": "the reaction", "here": "N₂H₄(g) + H* → N₂H₃* + H₂(g)"}, {"series": "exchange with a surface group, as the crystal changes (reaction: N₂H₄(g) + H* → N₂H₃* + H₂(g); face: (10-10); cover of the other sites: none; other atom's group: H)", "what_changes": "the crystal", "here": "AlN, at a surface Al atom"}, {"series": "exchange with a surface group, as the face changes (reaction: N₂H₄(g) + H* → N₂H₃* + H₂(g); crystal: AlN; cover of the other sites: none; other atom's group: H; at a surface Al atom)", "what_changes": "the face", "here": "(10-10)"}], "method": {"slab": "The slab has 6 atomic layers, and was built at the bulk's r²SCAN+rVV10 lattice constants. Its lowest two layers are held, as is the underside's ending of H. The top's reconstruction and cover were chosen, and weren't tested against others. For this record DFT relaxed all but the 48 held atoms of the slab's 114 (Al₄₈N₄₈H₁₈), in a periodic cell of 12.42 by 9.95 Å at 90° (1.23 nm²) that is 25 Å high. Any DFT that went into making the slab beforehand, as for its lattice constants, was done in our DFT code, another plane-wave PAW code.", "dft": "Plane-wave PAW DFT in VASP 6.6.1, with a cutoff of 500 eV, a 2×2 mesh of k-points shifted from Γ by 0.5 and 0.5 of a step, Gaussian smearing of 0.02 eV and a dipole correction. Each gas is one molecule in a box, at the same cutoff. The PAW datasets are VASP's Al, H_GW and N_GW_new, whose projectors are applied in real space on slabs. Structures were converged on r²SCAN+rVV10's own forces, to 0.03 eV/Å unless a doubt says otherwise, by our optimiser, in which a learned potential only chooses the next point. Each energy is then a single point from a fresh start, with its total moment held at a whole number. Where a closed shell on a slab had orbitals that polarise easily, or a narrow gap, a start with opposed moments was tried too, and a triplet if that won, if the gap was narrow or, in r²SCAN+rVV10, if one atom had filled and empty levels close together. A molecule with a small gap was tried at other total moments. Other methods began from r²SCAN+rVV10's moments, and on a slab kept an open shell's total. The lowest state is given, and that search can miss a lower one. The values in HSE06-D3(BJ), rev-vdW-DF2 and RPBE are such single points on r²SCAN+rVV10's structures, and not those methods' own minima or saddles. RPBE has no dispersion term, so can put a state that dispersion binds, as it does a large adsorbed molecule, far too high. Short launches in RPBE start each run, seed its spins, and print the charges of r²SCAN+rVV10's orbitals, which they then hold still. Their energies and forces, of which VASP can warn, aren't used.", "search": "Paths were searched with the potential PET-MAD (PET-MAD-S 1.6, learned from r²SCAN without spin), with D3(BJ) added. From 1 choice of reacting atoms it relaxed 139 poses with the bonds half made, tried to climb from 23 of them to saddles, and drove the bonds from 10 other starts, and found 24 paths, repeats included. 4 of the lowest paths were then tried in DFT. The record gives one that runs downhill from the gas if there is one, and otherwise the lowest, preferring those without side reactions. Each saddle has a negative curvature in DFT, and was followed down on both sides. A lower path, or another reaction altogether, may exist. Any barrier between the gas and the path's start wasn't searched for in DFT.", "zero_point_terms": "They are harmonic, from the vibrations of 12 atoms at and around the reacting bonds, with all the others held. Each is for r²SCAN+rVV10's own states, and needn't suit a method whose value is between others. DFT's are from central differences of 0.03 Å, which soften the turning of an X–H, so that a free H₂'s or HF's reads up to about 200i cm⁻¹. "}, "known_errors": ["This sort of step hasn't been checked against measurements. Where 17 of our saddles' energies from the gas were set against experiments, mostly for small molecules on silicon and metals, r²SCAN+rVV10 was off by 0.38 eV on average (70% of their mean size), and too low in 16. On the same structures the error was 0.30 eV (55%) in rev-vdW-DF2, 0.28 eV (51%) in RPBE. These checks, and any counts of repeated searches, are from calculations in our DFT code, another code. On our DFT code's structures for 81 cases, VASP's barriers and energies differed from that code's by a mean 0.016 eV in r²SCAN+rVV10 (1.4% of their mean size), by 0.009 eV or less in HSE06-D3(BJ) and RPBE (under 1%), and by 0.031 eV in rev-vdW-DF2 (3%). In the 38 quickest of 64 cases that were repeated whole, r²SCAN+rVV10's values differed by a median 0.013 eV (1%). But three of those searches ended with another path or site, and had values up to fourfold, or 1.5 eV, apart.", "In 94 random steps of this kind, a second search with two to four times the tries found a path more than 0.1 eV lower, or one with no barrier, in 6, where barriers averaged 1.0 eV. Six slower ones hadn't ended, and neither search can find a mechanism that wasn't among its routes.", "In our DFT code, a finer k-mesh moved barriers and reaction energies by under 0.01 eV on average (under 1%), and by 0.17 eV at most.", "Energies are electronic ones, extrapolated to no smearing, with no zero-point, thermal or entropy terms and no spin–orbit coupling. They hold for this slab and coverage, and the slab's size wasn't varied for this case."], "doubts": ["Some of these results are doubtful; see the notes after them."], "reacting_bonds": {"site_and_mechanism": "the molecule's H atom bonds to the surface group's H atom, and the rest of the molecule stays on the surface", "bonds_to_form": ["H117–H113"], "bonds_to_break": ["N116–H117", "Al2–H113"], "pairs_that_the_search_drew_together": ["N116–Al2"]}, "outcome": "One saddle was found on the path. The path's largest rise is from the adsorbed complex to the products apart.", "values": [{"quantity": "barrier, for a later part of the step", "definition": "The energy of the saddle less that of the adsorbed complex. The path itself starts 1.01 eV above the latter, and no barrier between those two was calculated.", "eV": {"r²SCAN+rVV10": 1.63, "HSE06-D3(BJ)": 1.63, "rev-vdW-DF2": 1.56, "RPBE": 1.32}, "agreement": "The slab's 3 methods with dispersion span 0.07 eV, or 4% of r²SCAN+rVV10's value.", "zero_point_term_to_add_eV": {"r²SCAN+rVV10": -0.14}}, {"quantity": "saddle's energy from the gas, for a later part of the step", "definition": "The energy of the saddle less that of the reactants apart. It's negative where the saddle lies below the gas's level.", "eV": {"r²SCAN+rVV10": -1.21, "HSE06-D3(BJ)": -1.13, "rev-vdW-DF2": -1.12, "RPBE": -0.55}, "agreement": "The slab's 3 methods with dispersion agree on the sign, and span 0.09 eV, or 7% of r²SCAN+rVV10's value. RPBE, without dispersion, has the same sign as r²SCAN+rVV10.", "zero_point_term_to_add_eV": {"r²SCAN+rVV10": -0.07}}, {"quantity": "reverse barrier, for a part of the step", "definition": "The energy of the saddle less that of the path's end.", "eV": {"r²SCAN+rVV10": 0.03, "HSE06-D3(BJ)": 0.03, "rev-vdW-DF2": 0.04, "RPBE": 0.04}, "agreement": "The slab's 3 methods with dispersion span 0.01 eV.", "zero_point_term_to_add_eV": {"r²SCAN+rVV10": -0.02}}, {"quantity": "largest rise", "definition": "Each method's own largest rise from one state to a later one, between the reactants and the products, among the states that it calculated. In r²SCAN+rVV10 it's from the adsorbed complex to the products apart.", "eV": {"r²SCAN+rVV10": 1.88, "HSE06-D3(BJ)": 1.92, "rev-vdW-DF2": 1.75, "RPBE": 1.32}, "agreement": "The slab's 3 methods with dispersion span 0.17 eV, or 9% of r²SCAN+rVV10's value.", "zero_point_term_to_add_eV": {"r²SCAN+rVV10": -0.26}}, {"quantity": "adsorption energy", "definition": "The energy of the adsorbed complex less that of the reactants apart. It's negative where the gas binds, before it reacts. Only places near the reacting sites were searched.", "eV": {"r²SCAN+rVV10": -2.83, "HSE06-D3(BJ)": -2.77, "rev-vdW-DF2": -2.68, "RPBE": -1.87}, "agreement": "The slab's 3 methods with dispersion agree on the sign, and span 0.15 eV, or 5% of r²SCAN+rVV10's value. RPBE, without dispersion, has the same sign as r²SCAN+rVV10.", "zero_point_term_to_add_eV": {"r²SCAN+rVV10": 0.07}}, {"quantity": "reaction energy", "definition": "The energy of the products apart less that of the reactants apart. It's negative where the step releases energy. The surface after was relaxed from this path's end, and may not be in its lowest form.", "eV": {"r²SCAN+rVV10": -0.95, "HSE06-D3(BJ)": -0.85, "rev-vdW-DF2": -0.93, "RPBE": -0.56}, "agreement": "The slab's 3 methods with dispersion agree on the sign, and span 0.10 eV, or 11% of r²SCAN+rVV10's value. RPBE, without dispersion, has the same sign as r²SCAN+rVV10.", "zero_point_term_to_add_eV": {"r²SCAN+rVV10": -0.19}}, {"quantity": "reaction energy to the lowest product found", "definition": "The same equation's energy, to the lowest product of a separate search over sites and conformers, which a learned potential proposed and DFT relaxed. No path to that product was calculated. This case's series take this value. In it Al2 is bonded to N23, N116, N22 and N6; N116 is bonded to H118, N115 and Al2. It's also held by Al3–N115.", "eV": {"r²SCAN+rVV10": -2.04, "HSE06-D3(BJ)": -1.91, "rev-vdW-DF2": -1.94, "RPBE": -1.39}, "agreement": "The slab's 3 methods with dispersion agree on the sign, and span 0.13 eV, or 6% of r²SCAN+rVV10's value. RPBE, without dispersion, has the same sign as r²SCAN+rVV10."}, {"quantity": "reaction energy before anything leaves", "definition": "The energy of the path's end less that of the reactants apart.", "eV": {"r²SCAN+rVV10": -1.24, "HSE06-D3(BJ)": -1.16, "rev-vdW-DF2": -1.15, "RPBE": -0.59}, "agreement": "The slab's 3 methods with dispersion agree on the sign, and span 0.09 eV, or 7% of r²SCAN+rVV10's value. RPBE, without dispersion, has the same sign as r²SCAN+rVV10.", "zero_point_term_to_add_eV": {"r²SCAN+rVV10": -0.05}}, {"quantity": "desorption energy of what leaves", "definition": "The energy of the products apart less that of the path's end. It includes the surface's relaxation afterwards, and no barrier to it was searched for.", "eV": {"r²SCAN+rVV10": 0.29, "HSE06-D3(BJ)": 0.32, "rev-vdW-DF2": 0.22, "RPBE": 0.03}, "agreement": "The slab's 3 methods with dispersion agree on the sign, and span 0.10 eV, or 34% of r²SCAN+rVV10's value.", "zero_point_term_to_add_eV": {"r²SCAN+rVV10": -0.13}}], "notes": ["No rate is given, since the barrier or the vibrations that were calculated don't support one.", "HSE06-D3(BJ)'s exact exchange is on VASP's coarser grid (PRECFOCK = Fast). "], "states": {"about": "All of these are r²SCAN+rVV10's, unless a key names another method. An atom's number is its place in the cell, and a bonded neighbour is any atom within about 1.3 times the sum of the covalent radii, which at a saddle can be a mere contact. Energies count from the surface before the step, with any arriving gas far away. An imaginary wavenumber is from DFT's curvature along a direction that the optimiser's model gave, so its size is roughly a lower limit. Stiff vibrations are the harmonic ones above 1300 cm⁻¹, of the atoms around the reacting bonds alone. A slab's gap and edges are those of the whole thin slab at its k-points, surface states and underside included, so they aren't the material's own. Those points omit Γ, so they can overstate even the slab's gap, and serve only to compare states. Where a molecule has no bound empty level, its LUMO is a state of its box. The dipole is the whole cell's, and is positive where its positive end is on top. Bader's charges are from VASP's smooth valence density, in basins that critic2 found, and in tests lay up to 0.23 e from those of our DFT code (about 6% of Si's, and 10% of H's). ", "in_order": [{"state": "the surface before the step", "is": "a minimum", "lengths_Å": {"Al2–H113": 1.59}, "stiff_vibrations_per_cm": [1881, 3422], "bonded_neighbours_Å": {"Al2": "H113 1.59, N22 1.90, N23 1.90, N6 1.93", "H113": "Al2 1.59"}, "bader_charges_e": {"Al2": 2.36, "H113": -0.74}, "gap_eV": {"r²SCAN+rVV10": 3.32, "HSE06-D3(BJ)": 4.07}, "band_edges_from_the_vacuum_eV": {"r²SCAN+rVV10": {"highest_filled": -5.87, "lowest_empty": -2.54}, "HSE06-D3(BJ)": {"highest_filled": -6.36, "lowest_empty": -2.29}}, "dipole_e_Å": 0.85}, {"state": "the arriving gas", "is": "a molecule of N₂H₄", "lengths_Å": {"N116–H117": 1.01}, "stiff_vibrations_per_cm": [1331, 1667, 1681, 3417, 3431, 3526, 3533], "bonded_neighbours_Å": {"N116": "H117 1.01, H118 1.02, N115 1.44", "H117": "N116 1.01"}, "bader_charges_e": {"N116": -0.8, "H117": 0.41}, "homo_lumo_gap_eV": {"r²SCAN+rVV10": 5.73, "HSE06-D3(BJ)": 6.29}}, {"state": "the adsorbed complex", "is": "a minimum off the path, the lowest that was found with the gas whole, which may lie at another site", "energy_eV": -2.83, "lengths_Å": {"N116–H117": 1.02, "N116–Al3": 2.06, "N115–Al4": 2.08}, "bonded_neighbours_Å": {"Al3": "N7 1.80, N24 1.87, N23 1.88, N116 2.06", "Al4": "N8 1.79, N24 1.86, N21 1.89, N115 2.08", "N115": "H119 1.02, H120 1.06, N116 1.49, Al4 2.08", "N116": "H117 1.02, H118 1.06, N115 1.49, Al3 2.06", "H117": "N116 1.02"}, "bader_charges_e": {"Al3": 2.39, "Al4": 2.39, "N115": -1.03, "N116": -1.03, "H117": 0.47, "sum over the atoms from the gas": -0.09}, "gap_eV": {"r²SCAN+rVV10": 3.07, "HSE06-D3(BJ)": 3.81}, "dipole_e_Å": 1.56, "other_bonds_since_the_reactants": "Al3–N116 and Al4–N115 formed"}, {"state": "the path's start", "is": "a minimum", "energy_eV": -1.83, "lengths_Å": {"H117–H113": 1.77, "N116–H117": 1.04, "Al2–H113": 3.4, "N116–Al2": 1.96}, "other_bonds_since_the_reactants": "Al3–H113 formed"}, {"state": "the saddle", "is": "a saddle", "energy_eV": -1.21, "lengths_Å": {"H117–H113": 0.77, "N116–H117": 2.5, "Al2–H113": 3.66, "N116–Al2": 1.82}, "angles_deg": {"N116–H117–H113": 142, "Al2–H113–H117": 45}, "imaginary_wavenumber_per_cm": 237, "stiff_vibrations_per_cm": [1372, 1658, 3260, 3395, 3469, 3474, 3962], "bonded_neighbours_Å": {"Al2": "N116 1.82, N23 1.88, N22 1.89, N6 1.91", "H113": "H117 0.77", "N116": "H118 1.01, N115 1.44, Al2 1.82", "H117": "H113 0.77"}, "bader_charges_e": {"Al2": 2.42, "H113": -0.05, "N116": -1.16, "H117": 0.01}, "gap_eV": {"r²SCAN+rVV10": 3.22, "HSE06-D3(BJ)": 4.1}, "dipole_e_Å": 1.3}, {"state": "the path's end", "is": "a minimum", "energy_eV": -1.24, "lengths_Å": {"H117–H113": 0.78, "N116–H117": 3.16, "Al2–H113": 3.64, "N116–Al2": 1.81}, "stiff_vibrations_per_cm": [1375, 1657, 3247, 3394, 3466, 3492, 3844], "bonded_neighbours_Å": {"Al2": "N116 1.81, N22 1.89, N23 1.89, N6 1.91", "H113": "H117 0.78", "N116": "H118 1.01, N115 1.43, Al2 1.81", "H117": "H113 0.78"}, "bader_charges_e": {"Al2": 2.42, "H113": 0.11, "N116": -1.16, "H117": -0.15}, "gap_eV": {"r²SCAN+rVV10": 3.05, "HSE06-D3(BJ)": 3.95}, "dipole_e_Å": 1.28}, {"state": "the surface after the step", "is": "a minimum", "lengths_Å": {"N116–Al2": 1.81}, "stiff_vibrations_per_cm": [1375, 1655, 3239, 3398, 3470, 3495], "bonded_neighbours_Å": {"Al2": "N116 1.81, N23 1.89, N22 1.90, N6 1.91", "N116": "H118 1.01, N115 1.43, Al2 1.81"}, "bader_charges_e": {"Al2": 2.42, "N116": -1.17}, "gap_eV": {"r²SCAN+rVV10": 3.02, "HSE06-D3(BJ)": 3.91}, "band_edges_from_the_vacuum_eV": {"r²SCAN+rVV10": {"highest_filled": -5.1, "lowest_empty": -2.08}, "HSE06-D3(BJ)": {"highest_filled": -5.74, "lowest_empty": -1.83}}, "dipole_e_Å": 1.2}, {"state": "the leaving gas", "is": "a molecule of H₂", "lengths_Å": {"H117–H113": 0.74}, "stiff_vibrations_per_cm": [4377], "bonded_neighbours_Å": {"H113": "H117 0.74", "H117": "H113 0.74"}, "bader_charges_e": {"H113": 0.02, "H117": -0.02}, "homo_lumo_gap_eV": {"r²SCAN+rVV10": 10.86, "HSE06-D3(BJ)": 11.46}}]}, "structures": {"about": "Positions in Å of the reacting groups and the atoms that hold them, with the vacuum along +z. The slab is periodic in its plane, so two bonded atoms may be printed a cell apart. The minima and saddles are r²SCAN+rVV10's.", "the path's start": "Al2 4.69 2.44 13.67; Al3 7.75 2.55 13.84; N6 4.66 4.32 13.74; N22 3.11 1.87 12.88; N23 6.23 1.88 12.86; H113 7.60 2.01 15.37; N115 4.13 2.43 16.56; N116 4.85 1.76 15.50; H117 5.87 1.83 15.70; H118 4.65 0.74 15.39; H119 3.17 2.56 16.25; H120 4.10 1.82 17.37", "the saddle": "Al2 4.67 2.43 13.80; Al3 7.73 2.56 13.59; N6 4.66 4.34 13.71; N22 3.12 1.87 12.87; N23 6.20 1.87 12.85; H113 7.86 1.45 15.32; N115 4.59 3.28 16.48; N116 4.81 2.16 15.60; H117 7.29 1.95 15.51; H118 4.70 1.26 16.06; H119 3.68 3.20 16.94; H120 5.30 3.28 17.21", "the path's end": "Al2 4.65 2.43 13.80; Al3 7.74 2.56 13.59; N6 4.66 4.34 13.71; N22 3.12 1.86 12.85; N23 6.19 1.87 12.87; H113 7.78 1.16 15.15; N115 4.58 3.28 16.49; N116 4.58 2.16 15.60; H117 7.73 1.85 15.50; H118 4.51 1.26 16.07; H119 3.72 3.31 17.02; H120 5.35 3.21 17.16"}, "notes_on_the_results": {"doubts": ["The path's start lies 1.01 eV above the adsorbed complex. No path up to it was converged, so a higher saddle may lie there. Or a much easier way may start from that complex.", "At the path's start Al2–H113 parted already. No saddle was located for that, and one may lie higher.", "At the saddle none of the step's own bonds is clearly forming or breaking: each is either well beyond a bond's length or little changed by the unstable mode, in which H117 moves most. So it's either a very loose saddle or that of another motion on the way, such as a group's turning. Values that rest on it are this path's, and a better path may lie lower.", "In the adsorbed complex, from which the barrier counts, the gas is bonded to Al3 and Al4 and not to the reacting site. It binds there by 2.83 eV in r²SCAN+rVV10, so much of that value may be its release, and not the reaction's own barrier.", "This path's product lies 1.1 eV above the lowest that was found in r²SCAN+rVV10, so the rise to it is this path's alone, and the step's may be far lower."]}, "run_times": ["relaxations with the learned potential PET-MAD and D3(BJ) (114 atoms): 30 s on 8 vCPUs (AMD EPYC).", "search for the step's paths with the learned potential PET-MAD and D3(BJ), 2 runs (120 atoms): 2,491 to 4,710 s each on 16 vCPUs (AMD EPYC).", "r²SCAN+rVV10 relaxation in VASP, with the learned potential PET-MAD choosing the steps, 6 runs (114 to 120 atoms): 421 to 717 s each on 32 vCPUs (AMD EPYC, Intel Xeon).", "r²SCAN+rVV10 single point in VASP, after a rough start in RPBE, 9 runs (114 to 120 atoms): 269 to 434 s each on 32 vCPUs (AMD EPYC, Intel Xeon).", "r²SCAN+rVV10 relaxation of a molecule in VASP, with the learned potential PET-MAD choosing the steps, 2 runs (2 to 6 atoms): 45 to 156 s each on 8 vCPUs (AMD EPYC).", "r²SCAN+rVV10 single point of a molecule in VASP, after a rough start in RPBE, 2 runs (2 to 6 atoms): 69 to 120 s each on 8 vCPUs (AMD EPYC).", "r²SCAN+rVV10 search for saddles and their ends in VASP, with the learned potential PET-MAD choosing the steps (120 atoms): 7,546 s on 32 vCPUs (AMD EPYC).", "rev-vdW-DF2 single point of a molecule in VASP, after a rough start in RPBE, 2 runs (2 to 6 atoms): 30 to 33 s each on 8 vCPUs (AMD EPYC).", "RPBE single point of a molecule in VASP, after a rough start in RPBE, 2 runs (2 to 6 atoms): 20 to 25 s each on 8 vCPUs (AMD EPYC).", "HSE06-D3(BJ) single point of a molecule in VASP, after a rough start in RPBE, 2 runs (2 to 6 atoms): 28 to 34 s each on 8 vCPUs (AMD EPYC).", "rev-vdW-DF2 single point in VASP, after a rough start in RPBE, 6 runs (114 to 120 atoms): 398 to 471 s each on 16 vCPUs (AMD EPYC, Intel Xeon).", "RPBE single point in VASP, after a rough start in RPBE, 6 runs (114 to 120 atoms): 247 to 323 s each on 16 vCPUs (AMD EPYC, Intel Xeon).", "HSE06-D3(BJ) single point in VASP, after a rough start in RPBE, 6 runs (114 to 120 atoms): 970 to 2,044 s each on 32 vCPUs (AMD EPYC, Intel Xeon).", "r²SCAN+rVV10 force constants by finite differences in VASP, 5 runs (114 to 120 atoms): 5,723 to 12,120 s each on 32 vCPUs (AMD EPYC, Intel Xeon).", "r²SCAN+rVV10 force constants by finite differences in VASP, 2 runs (2 to 6 atoms): 239 to 893 s each on 8 vCPUs (AMD EPYC).", "search for the lowest product with the learned potential PET-MAD and D3(BJ), 2 runs (120 atoms): 221 to 374 s each on 16 vCPUs (AMD EPYC, Intel Xeon)."]}